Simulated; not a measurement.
{"formula": "V4CAs2", "space_group": "Pbam", "property": "orbital make-up of the electronic states", "method": {"name": "r²SCAN, with Löwdin's projections of the states", "program": "our DFT code", "known_error": "In our tests on 61 crystals, our DFT code and VASP agreed within 0.05 eV on a centre and 1 point on a share nine times in ten, but another choice of orbitals often changes a share by 10 to 60% of itself, and typically moves a centre by 0.1 eV, or by 0.3 for an early metal's d and 0.7 for a metal's p."}, "notes": ["Our DFT code projects the states on free atoms' orbitals, made orthogonal by Löwdin's method, and our own script averages over energy, so counts and shares are approximate.", "A shell's centre is the mean energy of the middle 80% of its filled states, over all its element's atoms, and its marks are the means around their 10% and 90% points. Its count includes its share of the bonds, so a formally empty shell has one too.", "Energies are from the Fermi level, and states are counted down to −17 eV. A shell may have gaps between its marks, so its centre is a mean and needn't be a level. Weight in a distant band can pull a mark far out, and the centre too.", "Densities of states are of both spins, and are converged to about 5%, except beside narrow peaks and in dips. Those at the Fermi level are averaged over about 0.1 eV, so beside a steep edge they take in its tail.", "The rest of the states lies in shells that aren't named, such as most elements' outer s, or in no orbital, as between the atoms. Most metals' empty p shells aren't projected on, so their neighbours' counts and shares take in part of that weight.", "The remaining notes are on the crystal's structure and ground state.", "r²SCAN can give a metal moments that are too large, or that the real one lacks, and can choose the wrong order."], "values": {"filled_shells": {"V 3d": {"electrons_per_atom": 4.0, "centre_eV": -2.35, "lower_mark_eV": -6.0, "upper_mark_eV": -0.5}, "C 2p": {"electrons_per_atom": 3.3, "centre_eV": -4.51, "lower_mark_eV": -6.0, "upper_mark_eV": -3.4}, "As 4s": {"electrons_per_atom": 1.6, "centre_eV": -12.28, "lower_mark_eV": -13.6, "upper_mark_eV": -9.1}, "As 4p": {"electrons_per_atom": 3.7, "centre_eV": -4.55, "lower_mark_eV": -6.6, "upper_mark_eV": -2.3}}, "states_at_the_fermi_level_per_eV_per_atom": 0.54, "mean_states_per_eV_per_atom_in_ranges_from_the_fermi_level": {"−1.5 to 0 eV": 0.66, "−0.3 to 0 eV": 0.54, "0 to 0.3 eV": 0.49, "0 to 1.5 eV": 1.05}, "shares_at_the_fermi_level_percent": {"V 3d": 89, "As 4p": 5, "C 2p": 2, "the rest": 4}, "states_at_the_fermi_level_per_eV_per_atom_of_its_element": {"V 3d": 0.84, "C 2p": 0.064, "As 4s": 0.009, "As 4p": 0.097}}, "structure": {"cell": {"a": 6.274, "b": 9.262, "c": 3.145}, "sites": [["V", "4g", 0.1308, 0.195, 0], ["V", "4h", 0.1854, 0.928, 0.5], ["C", "2a", 0, 0, 0], ["As", "4h", 0.0699, 0.6499, 0.5]], "relaxed_in": "r²SCAN", "starting_structure": "a calculated one from the Alexandria database"}, "ground_state": {"method": "r²SCAN", "program": "our DFT code", "energy_above_hull_meV_per_atom": 44, "magnetic_order": "antiferromagnetic"}, "notes_on_the_results": {"notes": ["Within 1.5 eV of the Fermi level the density of states, per eV and atom and averaged over about 0.1 eV, is highest (1.45) at +1.30 eV. Within 1.5 eV of the Fermi level it is lowest (0.47) at +0.20 eV."]}, "run_times": {"this_property": ["Our DFT code, r²SCAN single point with density of states (28 atoms, 144 k-points, 847-point k-mesh for the density of states, spin-polarised): 2.3 min on 16 vCPUs (AMD EPYC)."]}}